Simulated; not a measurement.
{"formula": "Cs2CoSiO4", "space_group": "Cmc2_1", "property": "band gap", "method": {"name": "HSE06, without phonons or spin–orbit coupling", "program": "dft", "known_error": "In our tests on 44 magnetic insulators of 3d metals, HSE06 missed the measured gap, mostly an edge of absorption, by 0.7 eV on average, and was usually too wide."}, "notes": ["Whether the gap is direct is judged in the zone of the magnetic cell, which is twice as large as the crystal's primitive cell and folds its bands.", "Excitations within a partly filled d shell can absorb light far below this gap.", "The remaining notes are on the crystal's structure and ground state.", "r²SCAN+U can choose the wrong magnetic order, or give one to a crystal that really has none."], "structure": {"cell": {"a": 5.84, "b": 12.488, "c": 8.148}, "sites": [["Cs", "4a", 0, 0.0742, 0], ["Cs", "4a", 0, 0.4068, 0.8536], ["Co", "4a", 0, 0.2069, 0.5788], ["Si", "4a", 0, 0.3025, 0.2929], ["O", "4a", 0, 0.1731, 0.3347], ["O", "4a", 0, 0.3554, 0.479], ["O", "8b", 0.2277, 0.3408, 0.1925]], "relaxed_in": "r²SCAN+U (U = 2.3 eV on Co)", "starting_structure": "a measured one from the Crystallography Open Database"}, "values": {"band_gap_eV": 4.42, "gap_type": "direct", "least_direct_gap_eV": 4.42, "sizes_of_the_largest_moments_within_atomic_spheres_μB": {"Co": 2.48}}, "ground_state": {"method": "r²SCAN+U", "program": "dft", "energy_above_hull_meV_per_atom": 0, "band_gap_eV": 3.58, "magnetic_order": "antiferromagnetic"}, "run_times": {"this_property": ["HSE06 single point with band energies (32 atoms, 12 k-points, bands at 8 k-points, spin-polarised): 3.5 min on 16 vCPUs (AMD EPYC)."]}}